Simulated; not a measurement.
{"formula": "Ba4SrCa3", "space_group": "Pmn2_1", "property": "Bader charges", "method": {"name": "r²SCAN, with Bader's analysis of the density", "program": "our DFT code", "known_error": "In our tests on over 100 crystals, our DFT code's and VASP's mean charges of an element differed by 0.01 e in the median, and by about 0.3 e at most, in perchlorates, where our DFT code's match a calculation with all the electrons."}, "notes": ["Sites are numbered by element in the order of the structure's list, and are given only where an element's atoms differ by 0.05 e or more.", "A Bader charge is not an oxidation state: in a salt it's usually smaller, and in an alloy it also counts how the atoms share the space.", "Our own script averages the atoms' charges, and gives any maximum of the density on a bond between two like atoms of a non-metal or metalloid to those atoms.", "Electrons between the atoms, as in an electride, count as an atom's unless the density has a maximum there."], "caution": "The crystal's structure or ground state is in some doubt; see the notes after the results.", "values": {"mean_charges_e": {"Ba": 0.42, "Sr": 0.1, "Ca": -0.6}, "charges_of_unlike_sites_e": {"Ba1": 0.44, "Ba2": 0.38, "Ba3": 0.43, "Ca1": -0.84, "Ca2": -0.47}, "mean_basin_volumes_Å3": {"Ba": 50.8, "Sr": 53.4, "Ca": 63.0}}, "structure": {"cell": {"a": 13.807, "b": 8.681, "c": 7.435}, "sites": [["Ba", "2a", 0, 0.1166, 0], ["Ba", "2a", 0, 0.6356, 0.0158], ["Ba", "4b", 0.2448, 0.6354, 0.6622], ["Sr", "2a", 0, 0.3675, 0.5113], ["Ca", "2a", 0, 0.8842, 0.4948], ["Ca", "4b", 0.2452, 0.1171, 0.6667]], "relaxed_in": "r²SCAN", "starting_structure": "a calculated one from the Alexandria database"}, "ground_state": {"method": "r²SCAN", "program": "our DFT code", "energy_above_hull_meV_per_atom": 0, "magnetic_order": "ferrimagnetic", "kind_of_order_is_decided_in_this_method": false}, "notes_on_the_results": {"notes": ["The remaining notes are on the crystal's structure and ground state.", "The magnetic order is undecided, since a rougher run with opposed spins, which are slight within the atomic spheres, ended near or below parallel spins and wasn't followed up. DFT often gives a metal weak moments that the real one lacks, so this one's may not be real."]}, "run_times": {"this_property": ["Our DFT code, r²SCAN single point with Bader charges, 2 runs (16 atoms, 108 k-points, spin-polarised): 14 to 19 min each on 16 vCPUs (AMD EPYC)."]}}